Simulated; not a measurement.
{"material": "amorphous Ge₄₇Se₄₀Te₁₃", "family": "selector and phase-change alloys", "design": {"base": "Ge", "second": "Te", "second_percent": 13, "third": "Se", "third_percent": 40, "fourth": null, "fourth_percent": 0}, "nominal_atomic_percent": {"Ge": 47.0, "Se": 40.0, "Te": 13.0}, "method": "One cell of this glass, which learned potentials quenched from the melt and DFT then relaxed. One cell's values scatter about the glass's. The melts were cooled under a load, which was chosen to bring six trial glasses near their measured densities. So fast a quench leaves more disorder than a real glass has, and the composition may really crystallise or unmix. VASP then calculated the cells in r²SCAN+rVV10 at one k-point, without spin. A cell counts as relaxed if no force is over 0.15 eV/Å. A learned potential proposes how the ions follow a strain or a field, and directions in which it slides are pinned. That can leave one cell's modulus a fifth too high. The moduli are Voigt's averages, an upper bound. Neighbours are counted within 0.4 Å of the sum of their covalent radii but not across four-membered rings, and their means are over the atoms. The mean bond length averages each kind of bond's median. The formation energy is from the elements' crystals and molecules, whose runs had their own cutoff and k-meshes, with no correction. The electrons' responses are plain r²SCAN's. The spectrum is of independent electrons on a finer mesh, with the empty bands raised by HSE06's shift. Tauc's line is fitted where α is 100,000 to 400,000 per cm. The index is at 1550 nm, from that spectrum alone. The index leaves out the defects' absorption, below the Tauc gap or under 0.25 eV in r²SCAN. A nearly gapless cell's index can be a fifth from the others'.", "check_against_measurements": {"summary": "Against measurements on chalcogenide films and glasses, this method's mean error, and its root-mean-square error in a change, were: density 3% low and 4% (32 cases, and 1 with no value); Young's modulus 14% low and 20% (32 cases); index 7% high and 11% (18 cases); dielectric constant κ 4% high and 24% (8 cases, and 2 with no value); Tauc gap 22% low and 29% (27 cases). Over amorphous materials of all sorts, they were 1% high and 2% for 50 bond lengths, and 1% high and 13% for 53 coordination numbers. Between like materials the Tauc gap did no better than predicting no change. There were too few cases to judge dielectric constant κ. No formation energy or thermal conductivity was compared.", "properties": {"density": {"bar": "met", "least_change_taken_as_resolved": "10%"}, "Young's modulus": {"bar": "missed, with an error in a change of 20%, against a bar of 13% and 44% for predicting no change", "least_change_taken_as_resolved": "22%"}, "refractive index": {"bar": "missed, with an error in a change of 11%, against a bar of 3.5% and 22% for predicting no change", "least_change_taken_as_resolved": "13%"}, "mean bond length": {"bar": "missed, with an error in a change of 2.7% among films, against a bar of 2% and 22% for predicting no change", "least_change_taken_as_resolved": "4%"}, "mean coordination number": {"bar": "missed, with an error in a change of 13% (15% among films), against a bar of 10% and 69% for predicting no change", "least_change_taken_as_resolved": "17%"}}, "failed": {"Tauc gap, between like materials": "an error in a change of 29%, against a bar of 9% and 24% for predicting no change"}}, "atoms_in_the_cell": {"Ge": 47, "Se": 40, "Te": 13}, "density_g_per_cm3": 4.844, "youngs_modulus_gpa": 25.635, "mean_coordination": 2.96, "mean_bond_length_angstrom": 2.55, "formation_energy_ev_per_atom": -0.094, "static_dielectric_constant": 20.785, "refractive_index": 3.513, "tauc_gap_ev": 0.963, "bulk_modulus_gpa": 19.906, "shear_modulus_gpa": 9.972, "electronic_dielectric_constant": 10.885, "hse06_gap_between_levels_at_gamma_ev": 1.123, "failures": [], "structure_from_the_learned_potential": {"cubic_cell_side_angstrom": 14.127, "positions_angstrom": {"Ge": [[1.048, 2.136, 0.039], [8.403, 3.383, 0.461], [13.758, 8.959, 8.72], [13.189, 8.531, 1.842], [0.855, 5.428, 1.981], [12.809, 2.598, 2.692], [4.447, 9.091, 12.019], [7.827, 13.978, 7.638], [3.109, 13.394, 13.525], [10.847, 4.798, 5.1], [10.727, 9.823, 10.494], [14.088, 9.844, 4.917], [1.049, 7.852, 12.374], [4.88, 12.022, 2.941], [10.148, 0.104, 14.111], [5.44, 5.384, 4.944], [4.501, 14.047, 6.816], [6.679, 9.094, 13.216], [8.013, 7.062, 12.66], [3.629, 3.59, 5.148], [1.288, 1.619, 11.667], [4.492, 8.526, 3.855], [5.151, 11.627, 6.357], [12.113, 13.458, 4.216], [10.234, 0.422, 10.191], [11.798, 8.518, 6.139], [5.165, 1.065, 1.453], [11.132, 8.99, 0.418], [11.258, 0.438, 7.901], [7.508, 1.37, 3.979], [7.735, 6.37, 2.091], [12.405, 5.661, 10.155], [2.709, 7.269, 9.272], [1.644, 14.117, 1.176], [14.121, 3.18, 8.465], [2.381, 2.55, 8.39], [3.784, 5.406, 12.208], [9.457, 11.765, 13.72], [7.446, 8.825, 1.453], [2.639, 9.143, 1.922], [11.762, 12.091, 7.234], [2.283, 6.973, 6.727], [0.484, 11.952, 1.777], [8.452, 7.418, 5.226], [8.58, 5.342, 10.926], [8.827, 2.201, 11.221], [5.966, 12.77, 10.302]], "Se": [[7.411, 12.598, 5.821], [1.812, 11.071, 3.589], [9.35, 1.495, 6.92], [1.651, 7.206, 3.336], [1.632, 9.425, 6.673], [10.348, 10.601, 5.973], [8.732, 12.744, 9.512], [12.321, 11.952, 2.254], [13.731, 12.258, 5.872], [6.476, 9.957, 3.369], [7.06, 3.573, 10.364], [3.346, 7.521, 13.628], [6.319, 2.987, 2.25], [11.499, 10.71, 12.827], [10.78, 7.165, 4.146], [0.586, 9.951, 0.349], [1.58, 5.784, 10.892], [5.309, 1.627, 5.266], [13.843, 4.415, 3.826], [3.26, 0.543, 2.847], [4.539, 1.203, 13.303], [11.534, 13.993, 12.043], [2.443, 3.929, 0.893], [7.801, 10.929, 12.21], [5.423, 11.037, 8.765], [14.016, 0.824, 3.654], [12.884, 1.857, 6.891], [12.886, 2.627, 0.307], [12.457, 8.031, 10.927], [3.854, 4.147, 7.558], [7.982, 1.069, 13.16], [10.059, 6.923, 13.932], [13.42, 2.482, 10.64], [6.792, 5.426, 13.94], [5.868, 0.75, 8.706], [12.6, 11.235, 9.345], [3.231, 2.52, 10.618], [5.263, 6.404, 2.731], [2.242, 0.471, 7.278], [9.407, 10.292, 1.636]], "Te": [[1.873, 9.622, 10.198], [1.631, 13.149, 11.411], [7.032, 13.46, 2.042], [7.926, 4.796, 5.724], [10.294, 2.996, 3.097], [10.375, 3.995, 12.313], [4.323, 11.296, 0.302], [13.404, 6.344, 0.195], [5.107, 7.623, 6.37], [10.029, 5.524, 8.742], [13.633, 5.665, 7.682], [5.163, 7.012, 10.285], [9.545, 8.111, 7.753]]}}, "structure_relaxed_by_dft": {"cubic_cell_side_angstrom": 14.131, "positions_angstrom": {"Ge": [[1.133, 2.169, 0.048], [8.495, 3.547, 0.594], [13.676, 8.88, 8.787], [13.174, 8.542, 1.786], [0.858, 5.403, 2.012], [12.946, 2.466, 2.809], [4.443, 9.111, 11.891], [7.916, 14.071, 7.719], [3.184, 13.405, 13.534], [10.717, 4.602, 5.023], [10.582, 9.66, 10.513], [14.014, 9.829, 4.845], [1.039, 7.85, 12.359], [4.859, 11.989, 2.937], [10.274, 0.17, 0.152], [5.421, 5.339, 4.873], [4.536, 14.081, 6.857], [6.636, 9.227, 13.211], [8.005, 7.155, 12.632], [3.574, 3.568, 5.132], [1.316, 1.682, 11.68], [4.493, 8.575, 3.879], [5.254, 11.648, 6.453], [12.059, 13.423, 4.222], [10.358, 0.603, 10.218], [11.799, 8.239, 5.724], [5.24, 1.074, 1.499], [11.168, 9.022, 0.306], [11.467, 0.503, 7.855], [7.533, 1.229, 4.122], [7.659, 6.434, 2.071], [12.328, 5.627, 10.199], [2.68, 7.208, 9.278], [1.704, 0.004, 1.165], [0.051, 3.337, 8.417], [2.402, 2.587, 8.381], [3.82, 5.42, 12.263], [9.509, 11.85, 13.759], [7.457, 8.865, 1.414], [2.596, 9.214, 1.952], [11.175, 11.908, 7.066], [2.169, 6.939, 6.71], [0.477, 11.99, 1.748], [8.435, 7.282, 4.981], [8.656, 5.389, 10.978], [8.884, 2.247, 11.37], [6.079, 12.896, 10.377]], "Se": [[7.49, 12.67, 5.879], [1.778, 11.132, 3.604], [9.388, 1.635, 7.078], [1.655, 7.179, 3.352], [1.481, 9.365, 6.685], [10.179, 10.121, 5.445], [8.767, 12.87, 9.625], [12.303, 11.983, 2.176], [13.413, 12.082, 5.94], [6.505, 9.971, 3.362], [7.084, 3.627, 10.566], [3.361, 7.588, 13.581], [6.403, 2.964, 2.335], [11.474, 10.738, 12.707], [10.729, 6.836, 3.859], [0.59, 10.009, 0.302], [1.561, 5.741, 10.952], [5.332, 1.686, 5.341], [13.949, 4.334, 3.886], [3.32, 0.523, 2.866], [4.626, 1.231, 13.342], [11.545, 14.044, 12.16], [2.503, 3.979, 0.918], [7.791, 11.072, 12.27], [5.502, 11.106, 8.842], [14.088, 0.673, 3.807], [12.62, 2.486, 6.869], [12.968, 2.563, 0.422], [12.439, 7.953, 11.024], [3.893, 4.173, 7.526], [8.105, 1.235, 13.434], [10.014, 6.976, 13.987], [13.454, 2.387, 10.524], [6.755, 5.491, 13.932], [5.881, 0.793, 8.751], [12.267, 11.03, 9.187], [3.272, 2.549, 10.611], [5.176, 6.439, 2.691], [2.254, 0.463, 7.324], [9.458, 10.283, 1.614]], "Te": [[1.853, 9.592, 10.182], [1.684, 13.203, 11.431], [7.055, 13.407, 2.101], [7.908, 4.667, 5.656], [10.387, 2.673, 3.102], [10.464, 4.072, 12.423], [4.348, 11.263, 0.269], [13.385, 6.301, 0.226], [5.2, 7.576, 6.306], [9.969, 5.523, 8.735], [13.711, 5.903, 7.777], [5.176, 6.95, 10.271], [9.579, 8.146, 7.398]]}}, "run_times": ["melt and quench on a learned NEP in LAMMPS, and an anneal on PET-MAD-S 1.6, 6 runs (100 atoms): 1,014 to 1,205 s each on 4 vCPUs (AMD EPYC).", "r²SCAN+rVV10 relaxation in VASP, 6 runs (100 atoms): 437 to 1,253 s each on 16 vCPUs (AMD EPYC, Intel Xeon).", "r²SCAN response to a field in VASP, 4 runs (100 atoms): 1,937 to 5,992 s each on 16 vCPUs (AMD EPYC, Intel Xeon).", "r²SCAN+rVV10 force constants in VASP, 4 runs (100 atoms): 386 to 781 s each on 16 vCPUs (AMD EPYC, Intel Xeon).", "r²SCAN+rVV10 elastic constants in VASP, 6 runs (100 atoms): 625 to 1,091 s each on 16 vCPUs (AMD EPYC, Intel Xeon).", "HSE06 levels in VASP, 4 runs (100 atoms): 124 to 209 s each on 16 vCPUs (AMD EPYC, Intel Xeon).", "r²SCAN optical spectrum in VASP, 4 runs (100 atoms): 389 to 542 s each on 16 vCPUs (AMD EPYC, Intel Xeon)."]}